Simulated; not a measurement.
{"formula": "Sr2CaMoO6", "space_group": "C2/m", "property": "Bader charges", "method": {"name": "r²SCAN, with Bader's analysis of the density", "program": "our DFT code", "known_error": "In our tests on over 100 crystals, our DFT code's and VASP's mean charges of an element differed by 0.01 e in the median, and by about 0.3 e at most, in perchlorates, where our DFT code's match a calculation with all the electrons."}, "notes": ["A Bader charge is not an oxidation state: in a salt it's usually smaller, and in an alloy it also counts how the atoms share the space.", "Our own script averages the atoms' charges, and gives any maximum of the density on a bond between two like atoms of a non-metal or metalloid to those atoms.", "The remaining notes are on the crystal's structure and ground state.", "The gap in r²SCAN is typically 20 to 30% too narrow, by our tests."], "values": {"mean_charges_e": {"Sr": 1.64, "Ca": 1.56, "Mo": 2.89, "O": -1.29}, "mean_basin_volumes_Å3": {"Sr": 16.9, "Ca": 10.9, "Mo": 8.3, "O": 14.2}}, "structure": {"cell": {"a": 9.947, "b": 5.778, "c": 5.852, "beta": 124.75}, "sites": [["Sr", "4i", 0.2472, 0, 0.734], ["Ca", "2a", 0, 0, 0], ["Mo", "2d", 0, 0.5, 0.5], ["O", "4i", 0.2755, 0, 0.1862], ["O", "8j", 0.0505, 0.2669, 0.3255]], "relaxed_in": "r²SCAN", "starting_structure": "a calculated one from the Alexandria database"}, "ground_state": {"method": "r²SCAN", "program": "our DFT code", "energy_above_hull_meV_per_atom": 10, "magnetic_order": "none"}, "notes_on_the_results": {"notes": ["The remaining notes are on the crystal's structure and ground state.", "The crystal lies 10 meV per atom above another structure of this formula, a measured one (COD 1536764) in space group P2_1/c."]}, "run_times": {"this_property": ["Our DFT code, r²SCAN single point with Bader charges (10 atoms, 300 k-points): 19 s on 4 vCPUs (AMD EPYC)."]}}